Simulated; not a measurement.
{"formula": "CaCo2B2", "space_group": "I4/mmm", "property": "optical response and colour of a metal", "method": {"name": "r²SCAN", "program": "dft", "known_error": "In our tests on 21 metals, its reflectance near 633 nm missed the measured one by 4 percentage points in the median, but by 19 to 28 in copper, TiN and AuAl₂, and in an earlier test by 38 in VN."}, "notes": ["The spectrum is that of independent particles, without local fields or spin–orbit coupling. The free electrons' damping isn't calculated, but taken as 0.1 eV. The transitions between bands are smeared by 0.1 eV, and their lifetimes, which would smooth peaks and dips, are left out.", "A reflectance is a flat surface's at normal incidence, and the colour is that of its mirror reflection in daylight. They and ε are means over polarisations. The film is free-standing and has that mean ε, and the sunlight is AM1.5G. The sphere is far smaller than the wavelength, and a value for a range is a mean over photon energy. The dip is the lowest clear local minimum from 390 to 750 nm, and its place is only rough.", "The lowest plasmon is taken as the first energy at which ε₁ rises through zero with an ε₂ under 2, or under 5 if that zero is sharp. The strongest peak of energy loss can lie far higher. Over 8 eV ε₁ often grazes zero, so the plasmon can be many eV wide, and another zero could have counted. Its energy hasn't been tested against measurement."], "values": {"unscreened_plasma_energy_of_free_electrons_eV": 2.17, "least_unscreened_plasma_energy_over_polarisations_eV": 1.7, "polarisation_of_plasmon_and_onset": "across c", "lowest_plasmon_eV": 15.14, "interband_onset_eV": null, "reflectance_percent": {"450 nm": 27, "550 nm": 40, "633 nm": 44, "650 nm": 44}, "permittivity_at_633_nm": {"ε1": 0.22, "ε2": 12}, "dip_in_reflectance": {"wavelength_nm": 460, "reflectance_percent": 27}, "interband_ε2": {"0.5 eV": 50, "0.75 eV": 30, "1 eV": 26, "1.25 eV": 20, "1.5 eV": 15, "2 eV": 11, "3 eV": 8.4, "5 eV": 5.9}, "colour_CIELAB": {"L*": 69, "a*": 1, "b*": 15, "C*": 15}, "sunlight_absorbed_by_an_opaque_piece_percent": 53, "daylight_through_a_10_nm_film_percent": 44, "width_of_hyperbolic_range_eV": 0.0, "absorption_of_a_small_sphere_in_water_um2_per_um3": {"400 to 700 nm": 18, "700 to 1350 nm": 8.8}, "mean_interband_ε2_from_800_to_2500_nm": 26}, "structure": {"cell": {"a": 3.561, "c": 9.757}, "sites": [["Ca", "2a", 0, 0, 0], ["Co", "4d", 0, 0.5, 0.25], ["B", "4e", 0, 0, 0.3308]], "relaxed_in": "r²SCAN", "starting_structure": "a calculated one from the Open Quantum Materials Database"}, "ground_state": {"method": "r²SCAN", "program": "dft", "energy_above_hull_meV_per_atom": 0, "magnetic_order": "none"}, "notes_on_the_results": {"notes": ["The free electrons' plasma energy is 2.17 eV (2.4 across c and 1.7 along c). The plasmon is given for light polarised across c, where the crystal conducts best. That polarisation's ε₁ first rises through zero at 0.83 eV, but with an ε₂ of 34 that is too damped to count as a plasmon. The lowest zero that is sharp, or has little loss, is the plasmon at 15.14 eV. By axis, the lowest plasmons are: none under 8 eV (a zero at 0.83 eV is too damped) across c and 1.47 eV (a zero at 0.14 eV is too damped) along c.", "Up to 8 eV, the mean ε₂ of the transitions between bands has local peaks of 10 at 3.9 eV and 5.7 at 6.4 eV. For light polarised across c, the ε₂ of the transitions between bands is already over 1 at 0.3 eV, the lowest energy that is looked at, so no onset is given. A clear window, in which it stays under 1 just above the plasmon, is looked for only where the plasmon lies under 5 eV.", "At 633 nm, by axis, ε is −1.6 + 14i across c and 3.9 + 7.6i along c. Depending on the polarisation, it reflects 50% across c and 31% along c, a contrast of 19 points.", "Between 0.5 and 5 eV, a small sphere of it in water absorbs with its most prominent peak at 2.43 eV, where its cross-section for each volume is 24 μm² per μm³ and ε is −0.41 + 8.2i for the polarisation that absorbs most. By 5 eV that cross-section has risen further, to 67. The sphere's plasmon needs ε₁ near −3.5 and a small ε₂.", "From 3.96 eV to 5.89 eV, ε₁ is negative for one polarisation and positive for another, and that is the widest of several such stretches. But to count as hyperbolic it has to be larger in size than ε₂ in both, and no such range is 0.05 eV wide. Within that stretch it comes nearest at 5.28 eV, where ε is −1.7 + 5.2i across c and 3.5 + 5.1i along c."]}, "run_times": {"this_property": ["r²SCAN single point with independent-particle optics (5 atoms, 864 k-points, 36 empty bands): 3.8 min on 4 vCPUs (AMD EPYC)."]}}